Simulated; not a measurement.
{"formula": "RhCuZn2", "space_group": "I4/mmm", "property": "optical response and colour of a metal", "method": {"name": "r²SCAN", "program": "dft", "known_error": "In our tests on 21 metals, its reflectance near 633 nm missed the measured one by 4 percentage points in the median, but by 19 to 28 in copper, TiN and AuAl₂, and in an earlier test by 38 in VN."}, "notes": ["The spectrum is that of independent particles, without local fields or spin–orbit coupling. The free electrons' damping isn't calculated, but taken as 0.1 eV. The transitions between bands are smeared by 0.1 eV, and their lifetimes, which would smooth peaks and dips, are left out.", "A reflectance is a flat surface's at normal incidence, and the colour is that of its mirror reflection in daylight. They and ε are means over polarisations. The film is free-standing and has that mean ε, and the sunlight is AM1.5G. The sphere is far smaller than the wavelength, and a value for a range is a mean over photon energy.", "r²SCAN puts the filled d bands of Cu too high, so any transitions from them begin too low, in a true metal by some tenths of an eV.", "The lowest plasmon is taken as the first energy at which ε₁ rises through zero with an ε₂ under 2, or under 5 if that zero is sharp. The strongest peak of energy loss can lie far higher. Over 8 eV ε₁ often grazes zero, so the plasmon can be many eV wide, and another zero could have counted. Its energy hasn't been tested against measurement."], "structure": {"cell": {"a": 3.907, "c": 6.768}, "sites": [["Rh", "2a", 0, 0, 0], ["Cu", "2b", 0, 0, 0.5], ["Zn", "4d", 0, 0.5, 0.25]], "relaxed_in": "r²SCAN", "starting_structure": "a calculated one from the Open Quantum Materials Database"}, "values": {"unscreened_plasma_energy_of_free_electrons_eV": 6.76, "least_unscreened_plasma_energy_over_polarisations_eV": 5.78, "polarisation_of_plasmon_and_onset": "along c", "lowest_plasmon_eV": 11.71, "interband_onset_eV": null, "reflectance_percent": {"450 nm": 47, "550 nm": 55, "633 nm": 62, "650 nm": 62}, "permittivity_at_633_nm": {"ε1": -7.8, "ε2": 14}, "interband_ε2": {"0.5 eV": 28, "0.75 eV": 28, "1 eV": 22, "1.25 eV": 16, "1.5 eV": 15, "2 eV": 12, "3 eV": 8.9, "5 eV": 9.8}, "plasmonic_quality_−ε1/ε2_at_633_nm": 0.57, "colour_CIELAB": {"L*": 79, "a*": 1, "b*": 8, "C*": 8}, "sunlight_absorbed_by_an_opaque_piece_percent": 35, "daylight_through_a_10_nm_film_percent": 34, "width_of_hyperbolic_range_eV": 0.0, "absorption_of_a_small_sphere_in_water_um2_per_um3": {"400 to 700 nm": 23, "700 to 1350 nm": 5.4}, "mean_interband_ε2_from_800_to_2500_nm": 21}, "ground_state": {"method": "r²SCAN", "program": "dft", "energy_above_hull_meV_per_atom": 38, "magnetic_order": "none"}, "notes_on_the_results": {"notes": ["The free electrons' plasma energy is 6.76 eV (5.8 across c and 8.4 along c). The plasmon is given for light polarised along c, where the crystal conducts best. That polarisation's ε₁ first rises through zero at 3.85 eV, but with an ε₂ of 6.5 that is too damped to count as a plasmon. The lowest zero that is sharp, or has little loss, is the plasmon at 11.71 eV.", "Up to 8 eV, the mean ε₂ of the transitions between bands has a local peak of 10 at 4.9 eV. For light polarised along c, the ε₂ of the transitions between bands is already over 1 at 0.3 eV, the lowest energy that is looked at, so no onset is given. A clear window, in which it stays under 1 just above the plasmon, is looked for only where the plasmon lies under 5 eV.", "At 633 nm, depending on the polarisation, it reflects 59% across c and 66% along c, a contrast of 7 points.", "The absorption of a small sphere of it in water has no strong, clear peak between 0.5 and 5 eV, but rises to 54 μm² per μm³ by 5 eV. The sphere's plasmon needs ε₁ near −3.5 and a small ε₂.", "From 5.94 eV to 6.67 eV, ε₁ is negative for one polarisation and positive for another, and that is the widest of several such stretches. But to count as hyperbolic it has to be larger in size than ε₂ in both, and no such range is 0.05 eV wide. Within that stretch it comes nearest at 6.20 eV, where ε is 0.87 + 5.9i across c and −0.81 + 5.4i along c.", "The remaining notes are on the crystal's structure and ground state.", "The crystal lies 38 meV per atom above another structure of this formula, one from OQMD in space group P4/mmm."]}, "run_times": {"this_property": ["r²SCAN single point with independent-particle optics (4 atoms, 1,152 k-points, 288-point k-mesh for the optics, 55 bands, k·p interpolation between the k-points): 26 s on 4 vCPUs (Intel Xeon)."]}}